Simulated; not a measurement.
{"formula": "Ir6In5B2", "space_group": "P-62m", "property": "electric field gradients and quadrupole couplings", "method": {"name": "r²SCAN", "program": "dft", "known_error": "These runs use's own PAW data, which differ from the ground state's."}, "notes": ["The gradients are for atoms at rest. Vzz is the tensor's principal value of largest size. A coupling is the size of eQVzz/h, for the isotope's tabulated quadrupole moment Q (Stone, IAEA, INDC(NDS)-0833, 2021). A site's number counts its element's sites in the structure's order.", "Spin–orbit coupling is left out, which can move the gradients at and beside Ir and In. In our tests it moved some heavy elements' by next to nothing, and Bi's in Bi₂Se₃ by over half."], "structure": {"cell": {"a": 6.658, "c": 5.613}, "sites": [["Ir", "6i", 0.2512, 0, 0.2432], ["In", "2c", "1/3", "2/3", 0], ["In", "3g", 0.5931, 0, 0.5], ["B", "1a", 0, 0, 0], ["B", "1b", 0, 0, 0.5]], "relaxed_in": "r²SCAN", "starting_structure": "a calculated one, made by putting other elements into a structure from the Materials Project or the Crystallography Open Database and relaxing it with the learned potential PET-OMat"}, "values": {"sites": {"Ir": {"Vzz_1e21_V_per_m2": -28.0, "asymmetry": 0.77, "Vzz_axis": "at 46° to its shortest bond (to B)", "isotope": "191Ir", "quadrupole_coupling_size_MHz": 553, "highest_NQR_line_MHz": 303}, "In1": {"Vzz_1e21_V_per_m2": 6.91, "asymmetry": 0.0, "isotope": "115In", "quadrupole_coupling_size_MHz": 129, "highest_NQR_line_MHz": 21.5}, "In2": {"Vzz_1e21_V_per_m2": -15.3, "asymmetry": 0.52, "isotope": "115In", "quadrupole_coupling_size_MHz": 285, "highest_NQR_line_MHz": 46.5}, "B1": {"Vzz_1e21_V_per_m2": 0.07, "asymmetry": 0.0, "isotope": "11B", "quadrupole_coupling_size_MHz": 0.065, "highest_NQR_line_MHz": 0.033}, "B2": {"Vzz_1e21_V_per_m2": 0.0}}}, "ground_state": {"method": "r²SCAN", "program": "dft", "energy_above_hull_meV_per_atom": 26, "magnetic_order": "none"}, "notes_on_the_results": {"notes": ["By Löwdin's projections in the DFT code, Ir's d orbitals hold 8.05 electrons, and dxy + dx²−y² − (dxz + dyz)/2 − dz² is +0.18, with z along the axis of Vzz. These counts move charge from anions to cations, so they compare only between sites with like neighbours, and to about 0.03 electron. A positive imbalance makes Vzz more positive, but uneven p orbitals, which aren't counted, often outweigh it.", "At B2, Vzz is under 0.005 in size, and is counted as zero.", "The gradient at Ir is less sure than the known error says.", "At In1, In2 and B1, a coarser mesh of k-points may change the gradient by up to a quarter, or by 0.04 × 10²¹ V/m² where it is small."]}, "run_times": {"this_property": ["r²SCAN single point with electric field gradients (13 atoms, 1,200 k-points): 45 s on 4 vCPUs (Intel Xeon).", "r²SCAN single point with electric field gradients on a coarser k-mesh as a check (13 atoms, 576 k-points): 38 s on 4 vCPUs (Intel Xeon).", "r²SCAN single point (13 atoms, 576 k-points): 50 s on 4 vCPUs (AMD EPYC).", "Together these used 8.9 vCPU-minutes."]}}